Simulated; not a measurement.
{"what": "Modifying a surface, as before an etch: added O, on bare Ru(10-10)", "coverage": "1 O atom in the cell, which is 1.1 per nm², or 1/8 for each (1×1) cell of the unreconstructed face", "series": "The coverage changes, through 1, 2, 4, 6, 8, 12, 16 and 24 in the cell.", "method": "Plane-wave PAW DFT in our DFT code, with a smooth cutoff centred on 570 eV, a shifted 3×4 mesh, a dipole correction, and Gaussian smearing of 0.2 eV, extrapolated to zero. Slabs and gases were relaxed in r²SCAN+rVV10. RPBE and rev-vdW-DF2 are single points on the r²SCAN+rVV10 structures and lattice, and of those only rev-vdW-DF2 has dispersion. The cell keeps the untreated lattice, so a modified layer can be strained. Energies have no zero-point, thermal or spin–orbit terms, and none is a barrier. Each slab's energy had a search for lower electronic states, spin-polarised ones included. Each gas is the lowest of a few shapes, in each functional's own lowest spin, which needn't be the measured ground state.", "starting_surface": "Ru₆₄, over 91.7 Å². The slab was cut from the bulk crystal, with 8 atomic layers. The lowest 2 are held at the bulk's places.", "search": "Basin hopping with short anneals, on the learned potentials PET-MAD-XS and PET-MAD-S (1.6), which have no spin, tried 6,792 structures, with the added atoms on the surface, in its bonds and beneath it. The lowest structures with other added elements were also tried here, first on a learned potential. The surface's own atoms could move, but none was added or lost. A structure didn't count if a molecule had come off, if two like added atoms had bonded, if one lay among the held atoms, or if it stood over 6 Å above the starting top. DFT calculated 3 of them and relaxed 2, with PET-MAD-S choosing the optimiser's steps. The lowest in this cell needn't be the real surface's form, nor one that it can reach.", "known_errors": "This kind's check against measurements passed for structures, and missed for energies and levels. In r²SCAN+rVV10, 25 bond lengths of adatoms on metals, Si and Ge were off by a mean 1.3% (0.03 Å), and the commonest site was right in all 30 layers, though for I on Ni(100) the lowest structure was a rebuilt one, and not the measured overlayer. It overbound H, O, Cl and I on metals by a mean 12% of the bond to the free atom (0.41 eV in 14 cases, against a mark of 8%), and by 28% in the four with a halogen. On those 14, rev-vdW-DF2 erred by 12% and RPBE by 5%. They take the lowest calculated coverage, which can be below the measured one. In r²SCAN+rVV10, eight changes of a work function, ionisation energy or electron affinity were off by a mean 38% (0.51 eV, against a mark of 25%), and 11 of 12 measured signs were right. The largest error was 87% (2.6 eV), for O on diamond, where the search found a rebuilt layer that the real surface needn't have. Against nine measured enthalpies of reactions among main-group gases, the bare electronic energies were off by a mean 2% (0.16 eV) in r²SCAN+rVV10, 8% in RPBE, 5% in rev-vdW-DF2 and 2% in HSE06. Against four of tungsten's fluorides, which also lack spin–orbit coupling, r²SCAN+rVV10 overbound by a mean 7% (0.9 eV). Removal energies haven't been checked against measurements, and aren't etch rates. They can jump by several eV between coverages, with how well the hole heals. Of about 1,600 whose remaining atoms another calculation also reached, a fifth were over 10% lower with the rest in its lowest known form. RPBE's removal energies can be far below the others'. In one test each on Si, TiN and HfO₂, relaxing the slabs in RPBE at its own volume raised them by 1, 5 and 19% (up to 0.65 eV), which closed under a fifth of that difference. A second search, twice as hard and from another seed, ended over 0.05 eV a cell above or below the first in 3 of 78 plain overlayers, and in 33 of 76 rebuilt layers. Those 33 differed by a median 3% of the mean reaction energy (0.04 eV), and four by over 10%. On the same structures and one k-point, VASP differed from our DFT code by a mean 0.7% in both 173 reaction energies (0.01 eV) and 100 removal energies (0.03 eV).", "doubts": ["Some of these results are doubtful; see the notes after them."], "lowest_structure_in_r²SCAN+rVV10": "The added atoms lie on the surface, and break none of its back bonds.", "reaction_energies_eV (negative is downhill)": [{"reaction": "1/2 O₂(g) → O(surface)", "mean_from_the_starting_surface": {"r²SCAN+rVV10": -2.87, "RPBE": -2.38, "rev-vdW-DF2": -2.86}, "methods_on_its_sign": "they agree"}, {"reaction": "O(g) → O(surface)", "mean_from_the_starting_surface": {"r²SCAN+rVV10": -5.7, "RPBE": -5.27, "rev-vdW-DF2": -5.94}, "methods_on_its_sign": "they agree"}, {"reaction": "H₂O(g) → O(surface) + H₂(g)", "mean_from_the_starting_surface": {"r²SCAN+rVV10": -0.39, "RPBE": -0.02, "rev-vdW-DF2": -0.43}, "methods_on_its_sign": "too near zero to tell"}], "taking_off_an_atom": {"about": "The energy to take one atom of the surface into the gas, alone or with ligands from within 5 Å. PET-MAD-S ranked up to 12 unlike atoms that have enough within that reach, mostly with only their own and the nearest others, and DFT relaxed what the easiest of those left behind. That had no further search, so each value is an upper bound on its reaction's energy in this cell. A lone atom was taken from a modified site. Bonds and moves are net changes, since a like atom can drop into the hole. Only these products were tried.", "from_this_surface": [{"leaves_as": "Ru(g)", "its_unpaired_electrons_in_r²SCAN+rVV10": 4, "energy_eV": {"r²SCAN+rVV10": 7.98, "RPBE": 6.94, "rev-vdW-DF2": 8.3}, "methods_on_the_sign": "they agree", "bonds_cut": {"Ru–Ru": 8, "Ru–O": 1}, "atoms_tried": 2, "largest_move_of_the_rest_Å": 0.21, "doubts": ["Some of these results are doubtful; see the notes after them."], "with_the_rest_in_its_lowest_known_form": {"about": "Another calculation reached a lower structure of the remaining atoms, by taking RuO₃ off the surface with added O (4 in the cell). Getting there from this one may take several hops, which weren't calculated, or only another order of the spins.", "energy_eV": {"r²SCAN+rVV10": 7.86, "RPBE": 6.88, "rev-vdW-DF2": 8.19}, "doubts": ["Some of these results are doubtful; see the notes after them."], "notes_on_the_results": {"doubts": ["It's magnetic in r²SCAN+rVV10 (12.6 μB over all atoms) but hardly or not at all in RPBE, so that may be r²SCAN's known excess of magnetism."]}}, "notes_on_the_results": {"doubts": ["It's magnetic in r²SCAN+rVV10 (12.5 μB over all atoms) but hardly or not at all in RPBE, so that may be r²SCAN's known excess of magnetism."]}}], "from_the_starting_surface": [{"leaves_as": "Ru(g)", "its_unpaired_electrons_in_r²SCAN+rVV10": 4, "energy_eV": {"r²SCAN+rVV10": 7.91, "RPBE": 6.92, "rev-vdW-DF2": 8.22}, "methods_on_the_sign": "they agree", "bonds_cut": {"Ru–Ru": 8}, "atoms_tried": 3, "largest_move_of_the_rest_Å": 0.07, "doubts": ["Some of these results are doubtful; see the notes after them."], "notes_on_the_results": {"doubts": ["It's magnetic in r²SCAN+rVV10 (13.0 μB over all atoms) but hardly or not at all in RPBE, so that may be r²SCAN's known excess of magnetism.", "In r²SCAN+rVV10 the program warned of: unconfirmed state.", "In RPBE the program warned of: unconfirmed state.", "In rev-vdW-DF2 the program warned of: unconfirmed state."]}}]}, "the_modified_layer": {"about": "All in r²SCAN+rVV10, as means over each group. For the surface's own atoms, two numbers are the values before and after the modification. Bonds are judged by distance. A back bond joins two of the starting surface's atoms, other than H and terminal groups, and counts as broken once it's 25% longer or another atom has gone into it. ICOHP (more negative for a stronger covalent bond, and not a bond energy) and the bond order ICOBI come from our DFT code's own, still provisional projection, and compare only between bonds of the same elements. Bader's charges are left out where their basins are in doubt. Löwdin's depend on the projection, and show only trends.", "added_atoms": [{"atoms": "1 O, bonded to 3 Ru", "height_over_those_Å": 1.25, "Bader_charge_e": -0.9, "Löwdin_charge_e": -0.65, "O–Ru": {"length_Å": 2.013, "ICOHP_eV": -3.34, "ICOBI": 0.47}}], "lowest_and_highest_added_atom_over_the_starting_top_Å": [1.07, 1.07], "mean_distance_to_the_nearest_like_added_atom_Å": {"O": 8.5}, "the_surface's_atoms": [{"atoms": "3 Ru, bonded to 1 O of the added atoms", "rise_Å": 0.04, "Bader_charge_e": [-0.04, 0.24], "change_of_Löwdin_charge_e": 0.19, "size_of_the_Hirshfeld_moment_μB": [0.5, 0.31], "back_bonds_an_atom": {"before": 8.7, "kept": 8.7}, "kept_back_bonds": {"to": "Ru", "length_Å": [2.633, 2.655], "ICOHP_eV": [-1.61, -1.45], "ICOBI": [0.367, 0.33]}}], "broken_back_bonds_in_the_cell": 0, "the_cell's_net_and_summed_absolute_moments_μB": {"before": [-0.0, 13.8], "after": [-0.0, 13.7]}}, "levels_eV": {"work_function_before_and_after": {"r²SCAN+rVV10": [4.86, 4.99], "RPBE": [4.57, 4.71], "rev-vdW-DF2": [5.01, 5.15]}, "its_change": {"r²SCAN+rVV10": 0.13, "RPBE": 0.14, "rev-vdW-DF2": 0.14}}, "other_structures": {"others_that_r²SCAN+rVV10_relaxed_to_within_0.01_to_0.2_eV_a_cell": 1, "some_with_other_sites_or_bonds (which needn't be the next lowest)": [{"r²SCAN+rVV10_energy_above_this_one_eV_a_cell": 0.1, "added_atoms": "1 O bonded to 4 Ru. Broken bonds of the surface's own: 0."}]}, "structure": {"about": "Relaxed in r²SCAN+rVV10, in Cartesian Å, and without its 32 deepest atoms.", "cell": [[10.788, 0.0, 0.0], [0.0, 8.504, 0.0], [0.0, 0.0, 27.0]], "added": ["O 9.44 4.23 10.71"], "others": ["Ru 8.07 3.17 9.69", "Ru 0.02 3.17 9.69", "Ru 2.68 3.20 9.64", "Ru 5.41 3.20 9.64", "Ru 8.07 7.46 9.64", "Ru 0.02 7.46 9.64", "Ru 2.71 7.44 9.64", "Ru 5.39 7.44 9.64", "Ru 9.44 5.30 8.98", "Ru 4.05 5.31 8.96", "Ru 4.05 1.07 8.96", "Ru 6.73 1.08 8.96", "Ru 1.36 1.08 8.96", "Ru 6.72 5.33 8.95", "Ru 1.37 5.33 8.95", "Ru 9.44 1.05 8.94", "Ru 9.44 7.42 7.43", "Ru 4.05 7.44 7.42", "Ru 6.74 3.19 7.42", "Ru 1.35 3.19 7.42", "Ru 4.05 3.19 7.42", "Ru 6.74 7.44 7.42", "Ru 1.35 7.44 7.42", "Ru 9.44 3.17 7.39", "Ru 8.10 5.31 6.66", "Ru 10.78 5.31 6.66", "Ru 5.39 1.06 6.65", "Ru 2.70 1.06 6.65", "Ru 5.40 5.32 6.65", "Ru 2.69 5.32 6.65", "Ru 8.09 1.06 6.65", "Ru 0.00 1.06 6.65"]}, "notes_on_the_results": {"doubts": ["It's magnetic in r²SCAN+rVV10 (13.7 μB over all atoms) but hardly or not at all in RPBE, so that may be r²SCAN's known excess of magnetism.", "In r²SCAN+rVV10 the program warned of: unconfirmed state.", "In RPBE the program warned of: unconfirmed state.", "In rev-vdW-DF2 the program warned of: unconfirmed state.", "Of the starting surface: It's magnetic in r²SCAN+rVV10 (13.8 μB over all atoms) but hardly or not at all in RPBE, so that may be r²SCAN's known excess of magnetism."]}, "run_times": ["r²SCAN+rVV10 relaxation of the starting surface in our DFT code, with other functionals' single points (64 atoms): 5,924 s on 16 vCPUs (AMD EPYC).", "r²SCAN+rVV10 relaxations of a gas in our DFT code, with other functionals' single points, 5 runs (1 to 3 atoms): 29 to 800 s each on 8 vCPUs (AMD EPYC).", "relaxations with the treatment undone, on the learned potential PET-MAD-S (1.6): 33 s on 32 vCPUs (AMD EPYC).", "r²SCAN+rVV10 relaxations of the surfaces that products leave behind, in our DFT code, with other functionals' single points, 2 runs (63 to 64 atoms): 2,002 to 3,199 s each on 32 vCPUs (AMD EPYC).", "basin hopping on the learned potentials PET-MAD-XS and PET-MAD-S (1.6), 2 runs (65 atoms): 695 to 758 s each on 16 vCPUs (AMD EPYC).", "r²SCAN+rVV10 relaxations of a coverage's candidates in our DFT code, with other functionals' single points (65 atoms): 4,741 s on 32 vCPUs (AMD EPYC).", "relaxations with a learned potential, and not DFT (65 atoms): 1 s on one shared H100."]}